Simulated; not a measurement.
{"formula": "AuS", "space_group": "C2/m", "property": "band gap under pressure", "method": {"name": "r²SCAN+rVV10, from cells of slightly less and more volume with the shape and atoms relaxed, at 0 K", "program": "dft", "known_error": "In our tests of r²SCAN on nine mostly stiff crystals without moments, the gap's dE/d ln V was on average 1.0 eV from the measured one and its dE/dP 7 meV per GPa, though a soft crystal's error per GPa can be many times that."}, "notes": ["Its molecules, chains or layers are only weakly bound to one another, so the modulus, and any slope per GPa, is rough.", "The slopes leave out spin–orbit coupling, which can change them."], "caution": "Some of these results are doubtful; see the notes after them.", "structure": {"cell": {"a": 12.129, "b": 3.518, "c": 8.175, "beta": 103.91}, "sites": [["Au", "4i", 0.0397, 0, 0.297], ["Au", "4i", 0.3551, 0, 0.9861], ["S", "4i", 0.3277, 0, 0.6941], ["S", "4i", 0.4057, 0, 0.2791]], "relaxed_in": "r²SCAN+rVV10", "starting_structure": "a calculated one from the Alexandria database"}, "values": {"gap_slope_with_pressure_meV_per_GPa": -84.5, "gap_slope_with_log_volume_eV": 2.77, "least_direct_gap_slope_with_log_volume_eV": 0.26, "hydrostatic_bulk_modulus_GPa": 32.8}, "ground_state": {"method": "r²SCAN+rVV10", "program": "dft", "energy_above_hull_meV_per_atom": 6, "band_gap_eV": 0.13, "band_gap_with_spin_orbit_eV": 0.17, "magnetic_order": "none"}, "notes_on_the_results": {"notes": ["With 1% less and more volume (steps of 0.01 in ln V), and the shape and atoms relaxed, the pressure changes by +0.35 and −0.31 GPa, which is a bulk modulus of 32.8 GPa. Each 1% of volume changes a by 0.56%, b by 0.03% and c by 0.44%, and the angles too.", "The r²SCAN+rVV10 gap changes by −27 meV when squeezed and by +28 meV when stretched, so dE/d ln V is 2.77 eV and dE/dP is −84.5 meV per GPa.", "The least direct gap changes by −1 meV when squeezed and by +4 meV when stretched, so its dE/d ln V is 0.26 eV and its dE/dP is −8.0 meV per GPa. The two sides differ, so that slope is rough.", "A slope of under 1 eV in the volume is within the method's error, so even its sign is unsure.", "The remaining notes are on the crystal's structure and ground state.", "The crystal lies 6 meV per atom above another structure of this formula, one from our own calculations in space group C2/m too but with its atoms arranged differently.", "In r²SCAN+rVV10, a gap as narrow as this crystal's is often half the real one, or less."]}, "run_times": {"this_property": ["r²SCAN+rVV10 relaxation in a fixed cell, 7 runs (8 atoms, 240 k-points): from 5 s (1 step) to 14 s (4 steps) on 16 vCPUs (AMD EPYC), summing to 70 s.", "r²SCAN+rVV10 single point with band energies, 3 runs (8 atoms): from 9 s (120 k-points, bands at 240 k-points) to 14 s (144 k-points, bands at 233 k-points) on 16 vCPUs (AMD EPYC), summing to 34 s.", "Together these used 28 vCPU-minutes."]}}